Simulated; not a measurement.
{"formula": "BaPaUO6", "space_group": "P-31c", "property": "refractive index and optical absorption", "method": {"name": "r²SCAN by independent particles, moved to HSE06's gap, without excitons, local fields, phonons or spin–orbit coupling", "program": "dft", "known_error": "We have no test on magnets, and in our tests on 54 other crystals with direct gaps over 1.2 eV, it missed the refractive index measured below the gap by 3% on average."}, "notes": ["Spin–orbit coupling, which is left out, splits a partly filled f shell, and may change the gap and this spectrum markedly.", "The onsets share the error of HSE06's gap. We have no test on such magnets, and in our tests on four magnetic dioxides of actinides HSE06 missed the measured gap by 0.3 eV on average.", "The remaining notes are on the crystal's structure and ground state.", "Few compounds of Pa have been made, so a missing competing phase is likelier than usual.", "A partly filled 5f shell has several states in r²SCAN, and a calculation can end in one that is up to 0.1 eV per atom above the lowest, with another gap and another ranking of the magnetic orders.", "The ground state's moments on uranium are the spins alone, without the orbital moments that spin–orbit coupling brings. The real moments on uranium, and their order, may be quite different, or they may vanish.", "r²SCAN puts the filled 5f levels of uranium too high and the empty ones too low, so the real gap may be much wider than r²SCAN's, as it was by 1.5 to 2 eV in our tests of three dioxides.", "With spin–orbit coupling a gap in r²SCAN is usually too narrow, so it needn't be nearer the real one than the gap without.", "r²SCAN can choose the wrong magnetic order, or give one to a crystal that really has none."], "caution": "The crystal's structure or ground state is in some doubt; see the notes after the results.", "structure": {"cell": {"a": 5.999, "c": 10.642}, "sites": [["Ba", "2b", 0, 0, 0], ["Pa", "2c", "1/3", "2/3", 0.25], ["U", "2d", "2/3", "1/3", 0.25], ["O", "12i", 0.0033, 0.3778, 0.6484]], "relaxed_in": "r²SCAN", "starting_structure": "a calculated one from the Alexandria database"}, "values": {"refractive_index_at_long_wavelengths": 1.87, "electronic_permittivity": 3.51, "refractive_index_at_589_nm": 1.9, "refractive_index_at_589_nm_by_polarisation": {"across c": 1.96, "along c": 1.78}, "birefringence_at_long_wavelengths": 0.165, "birefringence_at_589_nm": 0.178, "abbe_number": 39, "onset_of_direct_absorption_at_1_per_μm_eV": 3.84, "onset_above_band_gap_eV": 0.25, "onset_of_direct_absorption_at_10_per_μm_eV": 6.07, "direct_absorption_at_589_nm_per_μm": 0, "efficiency_of_an_ideal_solar_cell_0.5_μm_thick_by_direct_absorption_percent": 0.3}, "ground_state": {"method": "r²SCAN", "program": "dft", "energy_above_hull_meV_per_atom": 69, "magnetic_order": "ferromagnetic", "kind_of_order_is_decided_in_this_method": false}, "notes_on_the_results": {"notes": ["Every transition is moved up by 2.08 eV, which makes the least direct gap 3.58 eV, as in HSE06. That is also its band gap.", "The transition across r²SCAN's least direct gap, at Γ, is forbidden or nearly so: its Kane energy 2|p|²/m is under 0.01 eV. No transition at that point up to 3.0 eV higher has a mean Kane energy of 1 eV.", "The polarisations' onsets lie close together: their spread, from where one reaches 1 per μm to where all do, is 0.04 eV.", "Up to 11 eV, the mean ε₂, smoothed by 0.1 eV, has peaks of 0.32 at 4.0 eV, 3.5 at 6.9 eV and 3.5 at 8.6 eV.", "The shift exceeds the gap that it corrects, so the strength of the absorption near the edge is uncertain. Where that absorption is strong, the index is uncertain too, even at long wavelengths. In a magnet one shift for all transitions is crude, and those within an ion's own shell, which colour many such crystals, are missing. With Pa and uranium, spin–orbit coupling could lower the edge by anything from almost nothing to about 1.2 eV, and no value from this spectrum is corrected for that. If p, d or f levels of Pa and uranium form a band edge, spin–orbit coupling mixes them, which can brighten a weak or forbidden transition, though not one that parity forbids. r²SCAN misplaces the f levels of Pa and uranium, so the transitions from or to them are unreliable.", "The remaining notes are on the crystal's structure and ground state.", "The magnetic order is undecided, since the lowest states are too close to rank with confidence."]}, "run_times": {"this_property": ["HSE06 single point with band energies, 2 runs (18 atoms, 32 k-points, bands at 1 k-point, spin-polarised): 2.5 to 2.9 min each on 16 vCPUs (Intel Xeon).", "PBEsol+U single point, 2 runs (18 atoms, 12 k-points, spin-polarised): 25 s each on 4 vCPUs (Intel Xeon).", "PBEsol+U search for the lowest filling of the orbitals (18 atoms, 12 k-points, spin-polarised, light settings): 67 s on 4 vCPUs (Intel Xeon).", "r²SCAN single point with independent-particle optics, 2 runs (18 atoms, 150 k-points, spin-polarised): 33 s (1 k-point for the optics, 87 empty bands) and 11 min (124 empty bands, k·p interpolation between the k-points) on 16 vCPUs (Intel Xeon).", "Together these used 4.7 vCPU-hours."]}}